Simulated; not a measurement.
{"fragment": "CH3", "formula": "CH3", "face": "Rh(211)", "about": "Part of a network of reactions for the thermal atomic layer deposition of Rh on itself. The slab was cut from the crystal at rev-vdW-DF2's lattice (a = 3.811 Å), and is 8.4 Å thick, with its lowest 50% of atoms held. It has (111) terraces three atoms wide, between (100) steps. In rev-vdW-DF2's tests of this slab with Cl, CO and an adatom, a finer k-mesh than the energies' moved an energy of adsorption by up to 0.02 eV (1.3%), a wider cell (where the site was the same) by 0.006 eV (0.4%), and more held layers by 0.03 eV (1.7%), where the percentages are of those energies' mean size. The clean slab has no moment in rev-vdW-DF2, but r²SCAN+rVV10 has a magnetic state that is 2 meV an atom lower, which isn't used.", "method": "Plane-wave PAW DFT. rev-vdW-DF2 made the structures and vibrations, from starts that learned potentials proposed, and r²SCAN+rVV10, optB88-vdW and RPBE are single points on those structures. optB88-vdW is close kin to rev-vdW-DF2, so their agreement shows little, and RPBE has no dispersion, so it binds large fragments too weakly. A star marks what is adsorbed. Each fragment is alone in its cell on a clean face, where a film that grows is crowded and rough. Energies are electronic, with no zero-point energy unless they say so. The slab is Rh72, with its lowest 36 atoms held, in a cell of 1.07 nm² by 25 Å, with a dipole correction. Its k-mesh is 2×2 shifted for structures and 3×3 for energies, which are extrapolated from a Gaussian smearing of 0.2 eV. Each energy had a search for lower electronic states. rev-vdW-DF2's also tested for a magnet, and the other methods have spin only where it found one. Free molecules and solids were relaxed in rev-vdW-DF2 too, in cells and meshes of their own, and each method has one cutoff for them and the slab. Atoms count as bonded within 1.22 times the sum of their covalent radii plus 0.1 Å, and hollows of different stacking aren't told apart. Wavenumbers are with the slab held still, so by the reduced mass the stretch of a bond to one of its atoms is too low, by up to about half where that atom is much the lighter.", "search": "The learned potential PET-MAD relaxed 32 starts, which were made by docking it at random sites. It then tried 16 changes to the lowest. Another learned potential relaxed 96 more starts. DFT relaxed 5 of the proposed structures.", "known_errors": ["Against 9 binding energies of H, O and small molecules on Ru, Rh and Ir, derived from measurements, the mean absolute error was 0.33 eV (29% of the mean size) in rev-vdW-DF2, 0.49 (43%) in r²SCAN+rVV10, 0.33 (29%) in optB88-vdW and 0.29 (25%) in RPBE. In rev-vdW-DF2, all of them were too strong. RPBE's error is mostly that of NH₃ and two alkanes, which it binds too weakly or not at all. In rev-vdW-DF2, 7 differences between them of over 0.2 eV (0.61 on average) were 25% off, and 100% had the right sign. So rev-vdW-DF2 missed our pass mark (0.2 eV and 25%, with differences under 50% off and 85% right in sign). Trends between faces are barely tested. No measured case had a halogen, a precursor or a large ligand, or was on Mo or a compound.", "A random 75 early fragments were searched again, about three times as hard and from another seed. In rev-vdW-DF2 that found a state over 0.1 eV lower (3% of a mean formation energy) in 6 of them, by at most 0.8 eV. The larger ones among them had had about 50 to 65 starts on PET-MAD, where later ones have 112."], "adsorption_energy_eV": {"reaction": "CH3(g) → CH3*", "unpaired_electrons_in_the_gas": 1, "rev-vdW-DF2": -2.43, "r²SCAN+rVV10": -2.4, "optB88-vdW": -2.35, "RPBE": -1.88, "range": "0.55 eV, 24% of their mean size (0.08 eV without RPBE)", "signs": "agree"}, "formation_energy_eV": {"reaction": "CH4(g) → CH3* + 0.5 H2(g)", "rev-vdW-DF2": 0.03, "r²SCAN+rVV10": -0.06, "optB88-vdW": 0.07, "RPBE": 0.49, "range": "0.55 eV, 338% of their mean size (0.13 eV without RPBE)", "signs": "differ"}, "desorption": {"about": "Whole, by detailed balance with an ideal gas, assuming that every collision sticks with no barrier, on 15 sites a nm². It may react sooner. The adsorbate's atoms vibrate harmonically on a rigid slab, with imaginary modes and those under 50 cm⁻¹ raised to that, which understates the entropy of what is loosely bound.", "°C": [200, 300, 400], "rev-vdW-DF2_zero_point_change_on_adsorbing_eV": 0.11, "free_energy_of_adsorption_at_10_Pa_eV": {"rev-vdW-DF2": [-1.23, -0.99, -0.76], "r²SCAN+rVV10": [-1.2, -0.97, -0.73], "optB88-vdW": [-1.15, -0.91, -0.68], "RPBE": [-0.69, -0.45, -0.22]}, "log10_rate_constant_per_s": {"rev-vdW-DF2": [-8.8, -4.5, -1.4], "r²SCAN+rVV10": [-8.5, -4.2, -1.2], "optB88-vdW": [-7.9, -3.7, -0.8], "RPBE": [-3.0, 0.3, 2.6], "range": [5.8, 4.8, 4.0], "range_without_RPBE": [0.9, 0.8, 0.6]}}, "in_rev-vdW-DF2": {"bonded": "C to 2 Rh; H to 1 Rh", "bonds_to_the_slab_Å": {"C1–Rh(s)": [2.1, 2.29], "H3–Rh(s)": [1.92]}, "own_bonds_Å": {"C1–H2": 1.1, "C1–H3": 1.15, "C1–H4": 1.1}, "bader_charge_e": -0.17, "bader_charges_e": {"C1": -0.26, "H2": 0.05, "H3": -0.0, "H4": 0.05}, "work_function_eV": {"clean": 5.15, "with_it": 4.92}, "d_band_centre_of_the_bonded_atoms_when_clean_eV": -1.6, "largest_move_of_a_slab_atom_Å": 0.06, "wavenumbers_cm-1": "90 189 221 429 591 649 1221 1248 1388 2422 2939 3018", "poses_and_their_eV_above_it_on_the_structures_mesh": [["C to 2 Rh; H to 1 Rh", 0.0], ["C to 3 Rh", 0.42], ["C to 1 Rh", 0.43]], "structure_Å": "C1 0.00 0.00 1.75; H2 0.46 0.94 2.09; H3 0.81 -0.81 1.92; H4 -0.81 -0.33 2.42; Rh(s) -1.11 0.50 0.05; Rh(s) 0.97 -1.16 0.03"}, "run_times": ["a search for a fragment's poses with the learned potential PET-MAD (76 atoms): 117 s on 16 vCPUs (AMD EPYC).", "relaxations with a learned potential, and not DFT (76 atoms): 7 s on one shared H100.", "rev-vdW-DF2 relaxation of a slab, 6 runs (72 to 76 atoms): 34 to 353 s each on 16 vCPUs (AMD EPYC).", "rev-vdW-DF2 single point on a slab, with a search for lower electronic states, 3 runs (72 to 76 atoms): 25 to 363 s each on 16 vCPUs (AMD EPYC).", "r²SCAN+rVV10 single point on a slab, with a search for lower electronic states, 2 runs (72 to 76 atoms): 122 to 175 s each on 16 vCPUs (AMD EPYC).", "optB88-vdW single point on a slab, with a search for lower electronic states, 2 runs (72 to 76 atoms): 38 to 111 s each on 16 vCPUs (AMD EPYC, Intel Xeon).", "RPBE single point on a slab, with a search for lower electronic states, 2 runs (72 to 76 atoms): 29 to 42 s each on 16 vCPUs (AMD EPYC).", "rev-vdW-DF2 force constants of an adsorbate by finite differences in the DFT code (76 atoms): 529 s on 16 vCPUs (AMD EPYC)."]}